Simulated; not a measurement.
{"formula": "Sr2RhIr", "space_group": "Cm", "property": "magnetic moments under pressure", "method": {"name": "r²SCAN+rVV10, from cells of slightly less and more volume with the shape and atoms relaxed, at 0 K", "program": "dft", "known_error": "In our tests of r²SCAN on three strongly magnetic metals, the net moment's fall with pressure was within 12% of the measured one in two of them, but three times too small in YFe₂, and in 29 crystals whose d ln m/d ln V was 1 or more, another meta-GGA found no magnetic order in half, and typically differed by a factor of two in the rest."}, "notes": ["The values leave out spin–orbit coupling.", "The remaining notes are on the crystal's structure and ground state.", "The magnetic orders were compared without spin–orbit coupling, which is strong on Rh and Ir, and can change which is lowest.", "r²SCAN+rVV10 can give a metal moments that are too large, or that the real one lacks, and can choose the wrong order."], "caution": "Some of these results are doubtful; see the notes after them.", "values": {"log_moment_slope_with_log_volume": null, "hydrostatic_bulk_modulus_GPa": null}, "structure": {"cell": {"a": 7.513, "b": 4.271, "c": 8.501, "beta": 106.82}, "sites": [["Sr", "2a", 0, 0, 0], ["Sr", "2a", 0.1623, 0, 0.4961], ["Rh", "2a", 0.4181, 0, 0.2477], ["Ir", "2a", 0.7441, 0, 0.2484]], "relaxed_in": "r²SCAN+rVV10", "starting_structure": "a calculated one from the Alexandria database"}, "ground_state": {"method": "r²SCAN+rVV10", "program": "dft", "energy_above_hull_meV_per_atom": 59, "magnetic_order": "antiferromagnetic", "kind_of_order_is_decided_in_this_method": false}, "notes_on_the_results": {"notes": ["Under pressure the cell's shape doesn't follow smoothly, so the numbers that follow may be far off, and don't count as results. With 2% less and more volume (steps of 0.02 in ln V), and the shape and atoms relaxed, in the same magnetic order, the pressure changes by +0.54 and −0.47 GPa, which is a bulk modulus of 25.2 GPa. Each 1% of volume changes a by 0.14%, b by 0.12% and c by 0.69%, and the angles too. The integral of the spin density's size, which is 0.38 μB per atom, changes by −0.06% when squeezed and by −0.24% when stretched, so d ln m/d ln V is −0.05.", "The remaining notes are on the crystal's structure and ground state.", "The crystal's structure is within 0.1 Å of space group R3m.", "The magnetic order is undecided, since the lowest states are too close to rank with confidence."]}, "run_times": {"this_property": ["r²SCAN+rVV10 relaxation in a fixed cell, 9 runs (8 atoms, 384 k-points, spin-polarised): from 58 s (3 steps) to 2.4 min (4 steps) on 16 vCPUs (Intel Xeon), summing to 14 min."]}}